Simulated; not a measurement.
{"formula": "Ba3IrZn", "space_group": "P2_1/m", "property": "orbital make-up of the electronic states", "method": {"name": "r²SCAN+rVV10, with Löwdin's projections of the states", "program": "our DFT code", "known_error": "In our tests on 61 crystals, our DFT code and VASP agreed within 0.05 eV on a centre and 1 point on a share nine times in ten, but another choice of orbitals often changes a share by 10 to 60% of itself, and typically moves a centre by 0.1 eV, or by 0.3 for an early metal's d and 0.7 for a metal's p."}, "notes": ["Our DFT code projects the states on free atoms' orbitals, made orthogonal by Löwdin's method, and our own script averages over energy, so counts and shares are approximate.", "A shell's centre is the mean energy of the middle 80% of its filled states, over all its element's atoms, and its marks are the means around their 10% and 90% points. Its count includes its share of the bonds, so a formally empty shell has one too.", "In our tests against measurement (in arXiv:1505.05245 and arXiv:2007.11150), r²SCAN put the d states of Zn and Cd 1.6 to 3.2 eV too high.", "Energies are from the Fermi level, and states are counted down to −12 eV, or −17 for Ba 5p and Zn 3d. A shell may have gaps between its marks, so its centre is a mean and needn't be a level. Weight in a distant band can pull a mark far out, and the centre too.", "Densities of states are of both spins, and are converged to about 5%, except beside narrow peaks and in dips. Those at the Fermi level are averaged over about 0.1 eV, so beside a steep edge they take in its tail.", "The rest of the states lies in shells that aren't named, such as most elements' outer s, or in no orbital, as between the atoms. Most metals' empty p shells aren't projected on, so their neighbours' counts and shares take in part of that weight.", "The empty d shell of Ba is projected on for the shares, and not for the counts.", "The d shell of Ba is wide enough to take in part of the neighbours' states, so its weight at the Fermi level can be too high.", "These states are calculated without spin–orbit coupling, which would split Ba 5p and Ir 5d."], "caution": "The crystal's structure or ground state is in some doubt; see the notes after the results.", "values": {"filled_shells": {"Ba 5p": {"electrons_per_atom": 6.0, "centre_eV": -14.09, "lower_mark_eV": -14.6, "upper_mark_eV": -13.7}, "Ir 5d": {"electrons_per_atom": 8.8, "centre_eV": -1.96, "lower_mark_eV": -2.5, "upper_mark_eV": -1.5}, "Zn 3d": {"electrons_per_atom": 10.0, "centre_eV": -7.31, "lower_mark_eV": -7.4, "upper_mark_eV": -7.3}}, "states_at_the_fermi_level_per_eV_per_atom": 0.7, "mean_states_per_eV_per_atom_in_ranges_from_the_fermi_level": {"−1.5 to 0 eV": 0.5, "−0.3 to 0 eV": 0.59, "0 to 0.3 eV": 0.74, "0 to 1.5 eV": 1.02}, "shares_at_the_fermi_level_percent": {"Ba 5d": 66, "Ir 5d": 7, "the rest": 27}, "states_at_the_fermi_level_per_eV_per_atom_of_its_element": {"Ba 5d": 0.78, "Ir 5d": 0.24, "Zn 3d": 0.006}}, "structure": {"cell": {"a": 7.501, "b": 4.286, "c": 11.833, "beta": 91.89}, "sites": [["Ba", "2e", 0.1726, 0.25, 0.231], ["Ba", "2e", 0.7171, 0.25, 0.1176], ["Ba", "2e", 0.7713, 0.25, 0.4662], ["Ir", "2e", 0.1296, 0.25, 0.7018], ["Zn", "2e", 0.4629, 0.25, 0.7027]], "relaxed_in": "r²SCAN+rVV10", "starting_structure": "a calculated one from the Alexandria database"}, "ground_state": {"method": "r²SCAN+rVV10", "program": "our DFT code", "energy_above_hull_meV_per_atom": 64, "magnetic_order": "none", "kind_of_order_is_decided_in_this_method": false}, "notes_on_the_results": {"notes": ["Within 1.5 eV of the Fermi level the density of states, per eV and atom and averaged over about 0.1 eV, is highest (1.25) at +1.15 eV. Within 1.5 eV of the Fermi level it is lowest (0.18) at −1.20 eV.", "The remaining notes are on the crystal's structure and ground state.", "The crystal's relaxation moved far from the starting structure."]}, "run_times": {"this_property": ["Our DFT code, r²SCAN+rVV10 single point with density of states, 2 runs (10 atoms, 120 k-points, 810-point k-mesh for the density of states): 46 to 52 s each on 16 vCPUs (AMD EPYC).", "Of these, the runs added for the analysis of the shells (methods run: r²SCAN+rVV10) used 12 vCPU-minutes.", "Of these, the runs added for the analysis of the Fermi level (methods run: r²SCAN+rVV10) used 14 vCPU-minutes.", "A calculation may also rest on runs that weren't added for it."]}}